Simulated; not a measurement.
{"formula": "BaMnN3", "space_group": "Cmcm", "property": "magnetic ground state among collinear orders", "method": {"name": "r²SCAN", "program": "dft", "known_error": "On metals of V to Ni other than oxides and halides in our tests, it told rightly whether a magnet has a net moment or is an antiferromagnet in 82 of 96, made strong magnets' net moments 14% too large on average, and gave moments to 13 of 22 that have no magnetic order. Its competing phases and elements may have used one too. Put on one zero, their energies agreed within 0.13 meV per atom in nine of ten, but about one magnetic run in fifty ended in another state."}, "notes": ["The moments are spins alone, and a site's is that within a sphere whose radius is about 0.4 of its atom's shortest bond.", "A label such as N1 counts that element's sites, in the structure's order.", "r²SCAN can give a metal moments that are too large, or that the real one lacks, and can choose the wrong order."], "caution": "Some of these results are doubtful; see the notes after them.", "values": {"magnetic_order": "antiferromagnetic", "kind_of_order_is_decided_in_this_method": true, "net_moment_μB_per_formula_unit": 0.0, "site_moments_μB": {"Mn": [1.77, -1.77], "N1": [0.22, -0.22, 0.0], "N2": [0.12, -0.12]}, "list_of_orders": [{"order": "the ground state's order (spins opposed in half of the Mn–Mn pairs at 3.49 Å, none at 4.16 Å and all at 6.58 Å)", "energy_meV_per_magnetic_atom": -99}, {"order": "spins opposed in half of the Mn–Mn pairs at 3.49 Å, none at 4.16 Å and none at 6.58 Å", "energy_meV_per_magnetic_atom": -95}, {"order": "spins opposed in all of the Mn–Mn pairs at 3.49 Å, none at 4.16 Å and none at 6.58 Å (1.3 μB on Mn)", "energy_meV_per_magnetic_atom": -90}, {"order": "spins opposed in all of the Mn–Mn pairs at 3.49 Å, none at 4.16 Å and all at 6.58 Å (1.3 μB on Mn)", "energy_meV_per_magnetic_atom": -88}, {"order": "parallel spins (0.2 μB on Mn)", "energy_meV_per_magnetic_atom": 0}]}, "structure": {"cell": {"a": 4.161, "b": 12.606, "c": 5.727}, "sites": [["Ba", "4c", 0, 0.3703, 0.25], ["Mn", "4c", 0, 0.0842, 0.25], ["N", "4a", 0, 0, 0], ["N", "8g", 0.1517, 0.6735, 0.25]], "relaxed_in": "r²SCAN", "starting_structure": "a calculated one from the Alexandria database"}, "ground_state": {"method": "r²SCAN", "program": "dft", "energy_above_hull_meV_per_atom": 9}, "notes_on_the_results": {"notes": ["By their coarse meshes of k-points, the list's energies can be several meV off.", "Spins are opposed in half of the Mn–Mn pairs at 3.56 Å and in none at 4.16 Å. The pairs that N bridges at over 140° are Mn–N–Mn at 3.56 Å (180°), half opposed.", "This is the lowest state found from 15 collinear starts. The list's distances and energies, per Mn, are from rougher runs with fewer k-points, on the structure relaxed from parallel spins. With the two compared states relaxed and with the full k-points, this state lies 127 meV per Mn below parallel spins. The list leaves out further states, from −19.0 up.", "In its magnetic order, a distortion strains the crystal by up to 0.5% and shifts atoms by up to 0.02 Å, which is averaged out in the structure that is given.", "The ground state's bands, in r²SCAN, touch or overlap only slightly, and that functional can close a real gap."]}}